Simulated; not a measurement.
{"formula": "K3UO2F5", "space_group": "I4_1/a", "property": "a calculation that gave no result", "of": {"calculation": "an absorption spectrum with spin–orbit coupling", "settings": {"gap": "HSE06", "wavelength": 589, "thickness": 500}}, "method": {"name": "an absorption spectrum with spin–orbit coupling, for the crystal as relaxed in r²SCAN", "program": "dft"}, "notes": ["The remaining notes are on the crystal's structure and ground state.", "Where empty 5f levels set the gap, that in r²SCAN can be far narrower than a hybrid functional's, and we haven't tested it against measurement.", "With spin–orbit coupling a gap in r²SCAN is usually too narrow, so it needn't be nearer the real one than the gap without."], "caution": "The crystal's structure or ground state is in some doubt; see the notes after the results.", "structure": {"origin_choice": 2, "cell": {"a": 9.123, "c": 18.076}, "sites": [["K", "4a", 0, 0.25, 0.125], ["K", "4b", 0, 0.25, 0.625], ["K", "16f", 0.2127, 0.0144, 0.4861], ["U", "8e", 0, 0.25, 0.3534], ["O", "16f", 0.0479, 0.444, 0.8971], ["F", "8e", 0, 0.25, 0.4799], ["F", "16f", 0.019, 0.3951, 0.253], ["F", "16f", 0.0587, 0.4801, 0.3932]], "relaxed_in": "r²SCAN", "starting_structure": "a measured one from the Crystallography Open Database"}, "ground_state": {"method": "r²SCAN", "program": "dft", "energy_above_hull_meV_per_atom": 0, "magnetic_order": "none"}, "notes_on_the_results": {"notes": ["It was stopped before it finished.", "The remaining notes are on the crystal's structure and ground state.", "The ground state's band edges weren't searched for again with spin–orbit coupling, so its gap with that may be too wide."]}, "run_times": {"this_calculation": ["r²SCAN+SOC single point with band energies (44 atoms, 16 k-points, with a search for the band edges over many further k-points): 57 s on 16 vCPUs (AMD EPYC).", "r²SCAN+SOC single point with independent-particle optics, unfinished (44 atoms, 4×4×4 k-mesh, 8×8×8 k-mesh for the optics, 398 empty bands): 5.0 h on 32 vCPUs (AMD EPYC).", "Together these used 160 vCPU-hours."]}}